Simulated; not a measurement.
{"formula": "La2AgAu4Zn3", "space_group": "P-4m2", "property": "relaxed structure and formation energy", "method": {"name": "r²SCAN", "program": "our DFT code", "known_error": "On alloys and other crystals with few anions or none in our tests, it missed measured formation enthalpies by 0.05 eV per atom and volumes by 1.5% on average. Its competing phases and elements may have used any of our builds. Put on one zero, their energies agreed within 0.13 meV per atom in nine of ten, but about one magnetic run in fifty ended in another state."}, "notes": ["A learned potential took the relaxation's first steps, and DFT finished it. No distortion of lower symmetry was looked for, except any that an order of spins or orbitals brings, so the crystal may be unstable against one.", "The values with spin–orbit coupling rest on a further run, with no atom moved. All the others leave it out. In our tests on six compounds, our DFT code and VASP differed by 0.01 eV per atom on average in the coupling's effect on the formation energy.", "The hull is built from a list of measured and predicted phases of these elements, in the same method. Most of those were relaxed by a learned potential and then loosely by DFT, which in a few left the potential's cell as it was.", "In our tests the cohesive energies of 22 transition metals missed by 0.4 eV per atom on average, and a compound carries its elements' errors in proportion.", "The states at the Fermi level are averaged over about 0.1 eV.", "A label such as Au1 counts that element's sites, in the structure's order.", "The formation energy is relative to double hcp La, fcc Ag, fcc Au and hcp Zn.", "Our list of phases has no other structure of this formula, so none was compared."], "structure": {"cell": {"a": 4.341, "c": 11.199}, "sites": [["La", "2g", 0, 0.5, 0.2541], ["Ag", "1a", 0, 0, 0], ["Au", "1c", 0.5, 0.5, 0.5], ["Au", "1d", 0, 0, 0.5], ["Au", "2g", 0, 0.5, 0.8518], ["Zn", "1b", 0.5, 0.5, 0], ["Zn", "2g", 0, 0.5, 0.6256]], "relaxed_in": "r²SCAN", "before_relaxation": {"source": "a calculated one from the Alexandria database", "space_group": "P-4m2", "cell": {"a": 4.342, "c": 11.483}, "sites": [["La", "2g", 0, 0.5, 0.2509], ["Ag", "1a", 0, 0, 0], ["Au", "1c", 0.5, 0.5, 0.5], ["Au", "1d", 0, 0, 0.5], ["Au", "2g", 0, 0.5, 0.8506], ["Zn", "1b", 0.5, 0.5, 0], ["Zn", "2g", 0, 0.5, 0.6281]]}}, "values": {"formation_energy_eV_per_atom": -0.557, "energy_above_hull_meV_per_atom": 45, "cohesive_energy_eV_per_atom": 3.44, "band_gap_eV": 0.0, "states_at_fermi_level_per_eV_per_atom": 0.58, "unenhanced_sommerfeld_coefficient_mJ_per_K2_per_mol_of_atoms": 1.36, "density_g_per_cm3": 10.78, "volume_Å3_per_atom": 21.1, "magnetic_order": "none", "formation_energy_with_spin_orbit_eV_per_atom": -0.575, "band_gap_with_spin_orbit_eV": 0.0, "states_at_fermi_level_with_spin_orbit_per_eV_per_atom": 0.56, "dimensions_of_bonding": 3, "is_polar": false, "nearest_neighbours_Å": {"Au–Zn": 2.53, "Ag–Au": 2.73, "La–Au": 3.29}, "neighbours": {"La": "8 Au (4 at 3.29 and 4 at 3.51 Å), 6 Zn (4 at 3.35 and 2 at 3.58 Å) and 2 Ag at 3.58 Å", "Ag": "4 Au at 2.73 Å, 4 Zn at 3.07 Å and 4 La at 3.58 Å [distorted cuboctahedron]", "Au1 and Au2": "4 Zn at 2.59 Å, 4 Au at 3.07 Å and 4 La at 3.51 Å [distorted cuboctahedron]", "Au3": "3 Zn (1 at 2.53 and 2 at 2.73 Å), 2 Ag at 2.73 Å and 4 La at 3.29 Å", "Zn1": "4 Au at 2.73 Å, 4 Ag at 3.07 Å and 4 La at 3.58 Å [distorted cuboctahedron]", "Zn2": "5 Au (1 at 2.53 and 4 at 2.59 Å) and 4 La at 3.35 Å"}, "lowest_mixture_of_other_formulas": [{"formula": "La3Au5Zn6", "space_group": "Immm", "share_of_atoms": 0.4, "formation_energy_eV_per_atom": -0.622, "structure_is_by_analogy": true}, {"formula": "LaAu2Zn", "space_group": "Pnma", "share_of_atoms": 0.343, "formation_energy_eV_per_atom": -0.727, "structure_is_by_analogy": true}, {"formula": "La2Au6Zn3", "space_group": "R-3c", "share_of_atoms": 0.157, "formation_energy_eV_per_atom": -0.661, "structure_is_by_analogy": true}, {"formula": "Ag", "share_of_atoms": 0.1}], "energy_above_that_mixture_meV_per_atom": 45}, "notes_on_the_results": {"notes": ["No lower state came from starting with parallel or opposed spins."]}, "run_times": {"relaxation_and_ground_state": ["The learned potential PET-MAD, first guess at the structure, which DFT may not use (10 atoms): 13 s on 4 vCPUs (AMD EPYC).", "Our DFT code, r²SCAN single point, 9 runs: from 12 s (10 atoms, 144 k-points, light settings) to 47 s (20 atoms, 72 k-points, spin-polarised, light settings) on 4 vCPUs (AMD EPYC), summing to 3.9 min.", "Our DFT code, r²SCAN single point, 2 runs (20 atoms, 72 k-points, spin-polarised, light settings): 21 to 29 s each on 16 vCPUs (AMD EPYC).", "Our DFT code, r²SCAN relaxation (10 atoms, 196 k-points, 6 steps): 14 s on 16 vCPUs (AMD EPYC).", "Our DFT code, r²SCAN single point with band energies (10 atoms, 256 k-points, bands at 121 k-points): 16 s on 16 vCPUs (AMD EPYC).", "Our DFT code, r²SCAN single point with density of states (10 atoms, 147 k-points, 1,176-point k-mesh for the density of states): 17 s on 16 vCPUs (AMD EPYC).", "Our DFT code, r²SCAN+SOC single point with density of states (10 atoms, 147 k-points, 1,176-point k-mesh for the density of states): 41 s on 16 vCPUs (AMD EPYC).", "Together these used 53 vCPU-minutes."]}}